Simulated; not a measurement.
{"material": "amorphous Ti₉₂Nb₈ oxide", "family": "optical oxide films and glasses", "design": {"base": "Ti", "second": "Nb", "second_percent": 8, "third": null, "third_percent": 0, "fourth": null, "fourth_percent": 0}, "nominal_atomic_percent": {"Nb": 2.63, "O": 67.11, "Ti": 30.26}, "method": "One cell of this glass, which learned potentials quenched from the melt and DFT then relaxed. One cell's values scatter about the glass's. Springs kept the hot anions from pairing. So fast a quench leaves more disorder than a real glass has, and the composition may really crystallise or unmix. VASP then calculated the cells in r²SCAN+rVV10 at one k-point, without spin. A learned potential proposes how the ions follow a strain or a field, and directions in which it slides are pinned. That can leave one cell's modulus a fifth too high. The moduli are Voigt's averages, an upper bound. Neighbours are counted within 1.32 times the cation's usual distance to its three nearest anions, and their means are over the cations. The mean bond length averages each kind of bond's median. The formation energy is from the elements' crystals and molecules, with no correction. The electrons' responses are plain r²SCAN's. The spectrum is of independent electrons on a finer mesh, with the empty bands raised by HSE06's shift. Tauc's line is fitted where α is 30,000 to 200,000 per cm, and no gap is given where it ends well below the cells' lowest transitions. The index is at 633 nm, from ε∞ in a finite field, with that spectrum's dispersion.", "check_against_measurements": {"summary": "Against measurements on dense films and bulk glasses of oxides and oxynitrides, this method's mean error, and its root-mean-square error in a change, were: density 1% low and 5% (45 cases); Young's modulus 18% low and 21% (29 cases); index 1% high and 3% (34 cases); dielectric constant κ 3% low and 37% (76 cases); Tauc gap 13% low and 23% (31 cases, and 1 with no value). Over amorphous materials of all sorts, they were 1% high and 2% for 50 bond lengths, and 1% high and 13% for 53 coordination numbers. No formation energy or thermal conductivity was compared.", "properties": {"density": {"bar": "met", "least_change_taken_as_resolved": "12%"}, "Young's modulus": {"bar": "missed, with an error in a change of 21% (23% among films), against a bar of 11% and 64% for predicting no change", "least_change_taken_as_resolved": "26%"}, "refractive index": {"bar": "missed, with an error in a change of 4.1% among films, against a bar of 3.5% and 19% for predicting no change", "least_change_taken_as_resolved": "7%"}, "dielectric constant κ": {"bar": "missed, with an error in a change of 37% (45% among films), against a bar of 15% and 90% for predicting no change", "least_change_taken_as_resolved": "57%"}, "Tauc gap": {"bar": "missed, with an error in a change of 23%, against a bar of 9% and 39% for predicting no change", "least_change_taken_as_resolved": "26%"}, "mean bond length": {"bar": "missed, with an error in a change of 2.7% among films, against a bar of 2% and 22% for predicting no change", "least_change_taken_as_resolved": "4%"}, "mean coordination number": {"bar": "missed, with an error in a change of 13% (15% among films), against a bar of 10% and 69% for predicting no change", "least_change_taken_as_resolved": "17%"}}}, "atoms_in_the_cell": {"Nb": 2, "O": 67, "Ti": 31}, "density_g_per_cm3": 3.9, "youngs_modulus_gpa": 100.232, "mean_coordination": 5.485, "mean_bond_length_angstrom": 1.932, "formation_energy_ev_per_atom": -3.245, "static_dielectric_constant": 32.622, "refractive_index": 2.411, "tauc_gap_ev": 3.924, "bulk_modulus_gpa": 87.969, "shear_modulus_gpa": 38.254, "electronic_dielectric_constant": 5.447, "hse06_gap_between_levels_at_gamma_ev": 3.965, "failures": [], "structure_from_the_learned_potential": {"cubic_cell_side_angstrom": 10.52, "positions_angstrom": {"Nb": [[9.423, 7.661, 0.58], [6.899, 4.29, 4.846]], "O": [[7.519, 2.32, 0.455], [9.61, 6.562, 2.043], [8.874, 2.121, 8.315], [5.374, 8.457, 9.375], [8.78, 8.18, 5.827], [7.588, 10.497, 7.286], [8.942, 0.162, 5.002], [1.558, 9.208, 8.858], [0.973, 3.779, 8.67], [2.992, 4.64, 10.015], [9.376, 8.98, 8.911], [4.02, 3.652, 7.339], [6.996, 6.039, 5.527], [2.842, 7.237, 9.987], [7.469, 5.829, 0.347], [8.885, 4.023, 1.637], [9.268, 4.655, 7.022], [1.57, 1.447, 9.545], [8.603, 3.673, 4.484], [7.602, 8.098, 10.504], [1.778, 7.032, 4.28], [0.279, 8.995, 0.879], [6.43, 10.014, 4.378], [3.884, 5.287, 2.651], [5.332, 3.328, 0.998], [0.551, 3.847, 3.47], [3.101, 9.791, 0.18], [1.516, 4.383, 5.873], [1.549, 5.604, 1.406], [8.524, 9.532, 1.841], [4.103, 10.281, 8.142], [7.212, 10.453, 9.749], [5.397, 0.372, 0.873], [5.535, 1.869, 3.2], [4.708, 1.252, 5.952], [7.736, 6.541, 8.168], [3.406, 7.874, 7.271], [10.481, 6.91, 7.364], [3.695, 10.295, 3.231], [3.765, 5.761, 5.515], [0.612, 3.15, 1.014], [6.929, 3.432, 6.55], [5.738, 8.62, 1.87], [3.324, 7.705, 2.049], [9.854, 5.998, 4.939], [6.367, 3.866, 9.259], [5.85, 1.417, 8.457], [2.925, 2.827, 4.028], [9.384, 1.409, 2.453], [0.906, 0.876, 3.976], [4.641, 7.851, 4.643], [2.272, 1.698, 7.045], [3.013, 2.668, 1.614], [10.361, 6.583, 9.96], [5.018, 5.874, 10.481], [0.756, 9.173, 5.96], [3.97, 2.398, 9.57], [10.411, 8.835, 3.532], [10.438, 2.348, 6.084], [5.023, 3.812, 4.687], [1.304, 0.613, 1.656], [10.425, 0.299, 7.567], [5.22, 6.004, 7.99], [9.803, 0.745, 10.369], [6.073, 8.649, 6.784], [9.046, 4.372, 9.47], [6.501, 4.453, 2.834]], "Ti": [[5.0, 0.585, 4.271], [10.315, 5.215, 8.633], [7.557, 9.586, 5.703], [2.325, 2.991, 10.426], [10.255, 10.24, 2.427], [5.761, 1.834, 10.339], [5.972, 9.939, 8.256], [6.954, 9.582, 0.967], [1.585, 2.291, 2.881], [4.11, 9.423, 1.743], [4.645, 4.546, 8.972], [3.401, 8.591, 8.972], [0.734, 2.114, 7.802], [7.888, 3.575, 8.107], [8.844, 0.277, 8.822], [4.797, 7.211, 6.398], [8.551, 6.502, 6.574], [4.605, 3.445, 2.78], [3.499, 6.78, 3.779], [3.247, 6.141, 0.847], [3.291, 4.002, 5.661], [0.24, 7.689, 4.852], [9.341, 2.267, 0.94], [6.448, 6.757, 9.592], [7.081, 4.233, 1.075], [0.23, 8.727, 7.745], [10.298, 4.173, 5.258], [4.098, 1.605, 7.613], [0.042, 4.877, 1.996], [1.359, 10.368, 10.491], [0.031, 0.495, 5.543]]}}, "structure_relaxed_by_dft": {"cubic_cell_side_angstrom": 10.529, "positions_angstrom": {"Nb": [[9.403, 7.639, 0.588], [6.914, 4.272, 4.822]], "O": [[7.515, 2.351, 0.443], [9.638, 6.588, 2.082], [8.889, 2.103, 8.307], [5.384, 8.475, 9.389], [8.77, 8.182, 5.842], [7.601, 10.491, 7.298], [8.943, 0.16, 5.013], [1.56, 9.2, 8.877], [0.973, 3.771, 8.688], [3.017, 4.634, 10.034], [9.393, 8.983, 8.936], [4.046, 3.663, 7.353], [7.03, 6.01, 5.517], [2.908, 7.231, 9.989], [7.552, 5.868, 0.342], [8.903, 4.057, 1.61], [9.276, 4.647, 7.032], [1.564, 1.438, 9.567], [8.629, 3.67, 4.471], [7.596, 8.12, 10.518], [1.789, 7.041, 4.282], [0.245, 9.002, 0.871], [6.416, 10.031, 4.383], [3.91, 5.279, 2.653], [5.332, 3.338, 0.986], [0.553, 3.856, 3.465], [3.089, 9.783, 0.183], [1.535, 4.36, 5.865], [1.572, 5.61, 1.415], [8.512, 9.55, 1.843], [4.122, 10.305, 8.158], [7.221, 10.47, 9.753], [5.384, 0.376, 0.85], [5.551, 1.883, 3.196], [4.677, 1.283, 5.938], [7.73, 6.546, 8.177], [3.379, 7.913, 7.266], [10.473, 6.905, 7.408], [3.698, 10.309, 3.228], [3.779, 5.766, 5.541], [0.621, 3.154, 1.017], [6.941, 3.415, 6.533], [5.744, 8.632, 1.87], [3.341, 7.695, 2.058], [9.879, 6.003, 4.977], [6.37, 3.897, 9.256], [5.871, 1.438, 8.446], [2.93, 2.83, 4.018], [9.407, 1.444, 2.441], [0.895, 0.897, 3.985], [4.651, 7.852, 4.654], [2.279, 1.713, 7.067], [3.017, 2.662, 1.608], [10.348, 6.539, 9.999], [5.067, 5.873, 0.004], [0.723, 9.162, 5.961], [3.972, 2.391, 9.577], [10.42, 8.856, 3.523], [10.444, 2.347, 6.107], [5.027, 3.82, 4.673], [1.303, 0.607, 1.654], [10.446, 0.285, 7.58], [5.193, 6.038, 8.017], [9.804, 0.758, 10.383], [6.063, 8.664, 6.793], [9.031, 4.35, 9.463], [6.531, 4.474, 2.819]], "Ti": [[4.995, 0.603, 4.266], [10.315, 5.2, 8.643], [7.548, 9.59, 5.706], [2.323, 2.981, 10.436], [10.24, 10.255, 2.414], [5.757, 1.845, 10.344], [5.984, 9.95, 8.271], [6.946, 9.601, 0.964], [1.574, 2.292, 2.876], [4.105, 9.427, 1.741], [4.645, 4.563, 8.986], [3.405, 8.614, 8.981], [0.734, 2.101, 7.829], [7.888, 3.551, 8.093], [8.855, 0.269, 8.833], [4.777, 7.226, 6.427], [8.554, 6.498, 6.574], [4.583, 3.444, 2.764], [3.515, 6.779, 3.794], [3.267, 6.138, 0.859], [3.317, 3.994, 5.663], [0.237, 7.694, 4.835], [9.339, 2.295, 0.925], [6.467, 6.771, 9.614], [7.075, 4.269, 1.062], [0.233, 8.723, 7.76], [10.316, 4.156, 5.27], [4.112, 1.617, 7.621], [0.048, 4.891, 1.994], [1.338, 10.359, 10.509], [0.028, 0.491, 5.549]]}}, "run_times": ["melt and quench on the learned potential PET-MAD-S 1.6, 6 runs (100 to 101 atoms): 7,692 to 8,752 s each on 4 vCPUs (AMD EPYC).", "r²SCAN+rVV10 relaxation in VASP, 6 runs (100 to 101 atoms): 389 to 8,780 s each on 16 vCPUs (AMD EPYC, Intel Xeon).", "r²SCAN response to a field in VASP, 4 runs (100 to 101 atoms): 1,109 to 1,832 s each on 16 vCPUs (AMD EPYC, Intel Xeon).", "r²SCAN+rVV10 force constants in VASP, 4 runs (100 to 101 atoms): 768 to 2,057 s each on 16 vCPUs (AMD EPYC, Intel Xeon).", "r²SCAN+rVV10 elastic constants in VASP, 6 runs (100 to 101 atoms): 2,105 to 4,364 s each on 16 vCPUs (AMD EPYC, Intel Xeon).", "HSE06 levels in VASP, 4 runs (100 to 101 atoms): 173 to 356 s each on 16 vCPUs (AMD EPYC, Intel Xeon).", "r²SCAN optical spectrum in VASP, 4 runs (100 to 101 atoms): 622 to 1,093 s each on 16 vCPUs (AMD EPYC, Intel Xeon)."]}